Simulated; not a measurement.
{"formula": "NH4NaPO3F·H2O", "space_group": "Pc", "property": "Seebeck coefficient against doping and temperature", "of": {"carriers": "holes"}, "method": {"name": "Boltzmann equation at a constant relaxation time, on HSE06's bands with spin–orbit coupling, as our own script fitted them to its levels and r²SCAN's", "program": "The DFT code and BoltzTraP2 26.3.1", "known_error": "In our only tests with gaps over 1 eV in r²SCAN, on three oxides and TiCoSb, whose gaps reach 2.2 eV, it fell short of all 14 measured coefficients, typically by a third. Our checks add no k-points between the lines that a note describes, so a value can occasionally be off by several times what they show, above all where many bands cross near an edge, as in a supercell."}, "notes": ["Each mass is that of one parabolic band with as many holes and the same conductivity or Seebeck coefficient.", "The values without an axis are for grains of all orientations side by side. In so low a symmetry the axes are the conductivity's principal ones, which are found anew at each doping and temperature.", "While one sign of carrier conducts, the coefficient depends on how the relaxation time changes with energy, and not on its length. The second set of values has scattering in proportion to the density of states, which in doped crystals missed measurements by more, nearly always falling short, and sometimes had the wrong sign.", "Doping only moves the Fermi level in the static crystal's bands, which is crude at 10²¹ per cm³. Phonon drag and polarons are left out, and whether the crystal can be so doped or so heated isn't calculated.", "The remaining notes are on the crystal's structure and ground state.", "The gap in r²SCAN+rVV10 is typically 20 to 30% too narrow, by our tests."], "caution": "Some of these results are doubtful; see the notes after them.", "values": {"net_doping_per_cm3": [1e+18, 1e+19, 1e+20, 1e+21], "seebeck_coefficient_microvolt_per_K": {"300 K": [784, 585, 387, 189], "600 K": [814, 615, 417, 214], "900 K": [823, 624, 426, 223]}, "seebeck_coefficient_with_scattering_by_density_of_states_microvolt_per_K": {"300 K": [740, 542, 344, 151], "600 K": [795, 596, 398, 197], "900 K": [812, 613, 414, 212]}, "seebeck_coefficient_by_axis_microvolt_per_K": {"best conducting": {"300 K": [784, 585, 387, 187], "600 K": [811, 613, 414, 211], "900 K": [820, 621, 422, 220]}, "second": {"300 K": [749, 551, 352, 151], "600 K": [842, 643, 445, 242], "900 K": [841, 643, 444, 241]}, "third": {"300 K": [830, 631, 433, 236], "600 K": [788, 590, 391, 188], "900 K": [805, 606, 407, 204]}}, "conductivity_over_relaxation_time_1e18_per_ohm_m_s": {"300 K": [0.0011, 0.011, 0.11, 1.0], "600 K": [0.00058, 0.0058, 0.057, 0.53], "900 K": [0.00038, 0.0038, 0.038, 0.35]}, "conductivity_over_relaxation_time_by_axis_1e18_per_ohm_m_s": {"best conducting": {"300 K": [0.0022, 0.022, 0.21, 1.9], "600 K": [0.0011, 0.011, 0.11, 0.99], "900 K": [0.00071, 0.007, 0.07, 0.65]}, "second": {"300 K": [0.00071, 0.0071, 0.069, 0.57], "600 K": [0.00037, 0.0037, 0.037, 0.35], "900 K": [0.00027, 0.0027, 0.027, 0.26]}, "third": {"300 K": [0.00054, 0.0054, 0.054, 0.51], "600 K": [0.00028, 0.0028, 0.028, 0.24], "900 K": [0.00017, 0.0017, 0.017, 0.15]}}, "fermi_level_below_the_valence_band_top_eV": {"300 K": [-0.19, -0.13, -0.07, -0.01], "600 K": [-0.43, -0.31, -0.19, -0.07], "900 K": [-0.68, -0.5, -0.32, -0.13]}, "conductivity_mass_in_electron_masses": {"300 K": [25, 25, 25, 28], "600 K": [49, 49, 49, 53], "900 K": [74, 74, 74, 80]}, "seebeck_mass_in_electron_masses": {"300 K": [9.5, 9.5, 9.4, 8.7], "600 K": [6.0, 6.0, 5.9, 5.4], "900 K": [4.3, 4.3, 4.2, 3.9]}, "highest_power_factor_over_relaxation_time_1e10_W_per_m_K2_s": {"300 K": 3.6, "600 K": 2.4, "900 K": 1.7}, "doping_at_that_power_factor_per_cm3": {"300 K": 9e+20, "600 K": 1e+21, "900 K": 1e+21}, "seebeck_coefficient_at_that_power_factor_microvolt_per_K": {"300 K": 195, "600 K": 214, "900 K": 223}, "gap_of_these_bands_eV": 6.91}, "structure": {"cell": {"a": 4.842, "b": 8.878, "c": 7.623, "beta": 128.04}, "sites": [["Na", "2a", 0, 0.0394, 0], ["P", "2a", 0.3959, 0.2195, 0.5108], ["O", "2a", 0.067, 0.1735, 0.2853], ["O", "2a", 0.3378, 0.2222, 0.9889], ["O", "2a", 0.4387, 0.3883, 0.5517], ["O", "2a", 0.471, 0.128, 0.7024], ["N", "2a", 0.8935, 0.4476, 0.0109], ["H", "2a", -0.0213, 0.3527, 0.1092], ["H", "2a", 0.1039, 0.494, 0.5415], ["H", "2a", 0.3513, 0.1976, 0.8692], ["H", "2a", 0.5797, 0.2092, 0.1217], ["H", "2a", 0.7329, 0.4155, 0.8447], ["H", "2a", 0.7461, 0.4863, 0.5376], ["F", "2a", 0.7088, 0.1771, 0.5]], "relaxed_in": "r²SCAN+rVV10", "starting_structure": "a measured one from the Crystallography Open Database"}, "ground_state": {"method": "r²SCAN+rVV10", "program": "dft", "energy_above_hull_meV_per_atom": 18, "magnetic_order": "none"}, "notes_on_the_results": {"notes": ["The holes are so heavy that they may hop rather than move in bands, which the calculation assumes.", "The bands are r²SCAN's, corrected by a fit to HSE06's own levels at 40 k-points. Near the edges the fit misses a point that is left out of it by about 1 meV, on average.", "The bands have a gap of 6.91 eV, against a gap of 5.72 eV in r²SCAN with spin–orbit coupling.", "Within 0.3 eV of their top, the valence bands have maxima at Γ (one valley) and at the zone-boundary point k = (0.5, 0, −0.5) (one valley, 0.06 eV lower). Here k is in the reciprocal axes of the conventional cell. Valleys with a barrier of under 15 meV between them count as one. Where two bands cross, the interpolation can make the crossing look like a valley.", "The sums count the calculated bands' states within 1.2 eV of the band edges, with BoltzTraP2's limit on the Fermi function's argument (fd._FD_XMAX) set to 60. For the second set, our script finds the mean squared velocity at each energy in bins of 0.005 meV, on up to eight randomly shifted k-meshes.", "BoltzTraP2 interpolated the bands from 431 k-points that symmetry leaves distinct, and misses further points near the edges by about 1 meV. The crystal's lattice planes lie up to 8.9 Å apart, so each k-point near a band edge was put on a line of 12 across the zone, at right angles to those planes. As a check, the sums were repeated with lines of half as many, and with a Fourier series that is smoother from one line to the next, each time with other random shifts. That changes the given tables of Seebeck coefficients and conductivities by 1% or less, with a coefficient's size taken as at least 86 μV/K and at most 500.", "The highest power factor is sought among the dopings of 10¹⁷ to 10²¹ per cm³ that give the coefficient the carriers' own sign, and leave the Fermi level within 0.5 eV of the gap. At 600 and 900 K it is still rising at one of those limits."]}, "run_times": {"this_property": ["r²SCAN single point (28 atoms, 36 k-points): 12 s on 4 vCPUs (AMD EPYC).", "r²SCAN single point (28 atoms, 144 k-points): 10 s on 16 vCPUs (AMD EPYC).", "r²SCAN single point with band energies (28 atoms, 36 k-points, bands at 108 k-points): 20 s on 16 vCPUs (AMD EPYC).", "r²SCAN single point with band energies (28 atoms, 36 k-points, bands at 5 k-points): 16 s on 4 vCPUs (AMD EPYC).", "r²SCAN+SOC single point with band energies, 4 runs (28 atoms, 36 k-points): from 17 s (bands at 10 k-points) to 39 s (bands at 70 k-points) on 16 vCPUs (AMD EPYC), summing to 1.9 min.", "Gaussian-process model of a hybrid's correction to the bands, 3 runs: 1 to 2 s each on 4 vCPUs (AMD EPYC), summing to 4 s.", "HSE06+SOC single point with band energies, 2 runs (28 atoms, 18 k-points, light settings): 1.7 min (bands at 12 k-points) and 2.2 min (bands at 18 k-points) on 16 vCPUs (AMD EPYC).", "r²SCAN+SOC single point with band energies, 3 runs (28 atoms, 36 k-points): from 1.8 min (bands at 99 k-points) to 2.5 min (bands at 100 k-points) on 16 vCPUs (Intel Xeon), summing to 6.2 min.", "BoltzTraP2, band interpolation and Boltzmann transport, 3 runs (28 atoms, 20 bands): from 29 s (284 irreducible k-points) to 30 s (431 irreducible k-points) on 4 vCPUs (AMD EPYC), summing to 89 s.", "BoltzTraP2, band interpolation and search for valleys (28 atoms, 20 bands, 138 irreducible k-points): 4 s on 4 vCPUs (AMD EPYC).", "Together these used 3.5 vCPU-hours."]}}